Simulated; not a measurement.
{"formula": "VICl", "space_group": "C2/m", "property": "relaxed structure and formation energy", "method": {"name": "r²SCAN+U+rVV10 (U = 1 eV on V)", "program": "dft", "known_error": "On oxides and halides with a U in our tests, it missed measured formation enthalpies by 0.03 eV per atom and volumes by 2% on average. Its competing phases and elements may have used any of our builds. Put on one zero, their energies agreed within 0.13 meV per atom in nine of ten, but about one magnetic run in fifty ended in another state."}, "notes": ["A learned potential took the relaxation's first steps, and DFT finished it. No distortion of lower symmetry was looked for, except any that an order of spins or orbitals brings, so the crystal may be unstable against one.", "The values with spin–orbit coupling rest on a further run, with no atom moved and the spins started along c. All the others leave it out.", "The hull is built from a list of measured and predicted phases of these elements, in the same method. Most of those were relaxed by a learned potential and then loosely by DFT, which in a few left the potential's cell as it was.", "The energies of the metals with a U, and of O₂, F₂ and Cl₂, each have a shift that is fitted to measured formation enthalpies.", "A label such as V1 counts that element's sites, in the structure's order.", "The formation energy is relative to V's fitted energy, solid I₂ and Cl₂'s fitted energy.", "Our list of phases has no other structure of this formula, so none was compared.", "Its gap is called direct or indirect in the zone of the magnetic cell, which is 4 times as large as the crystal's primitive cell and folds its bands.", "In our tests on five chlorides and bromides, the gap in r²SCAN with a U was up to 1.5 eV too narrow.", "r²SCAN+U+rVV10 can choose the wrong magnetic order, or give one to a crystal that really has none."], "caution": "Some of these results are doubtful; see the notes after them.", "structure": {"cell": {"a": 13.499, "b": 3.846, "c": 6.546, "beta": 88.86}, "sites": [["V", "2a", 0, 0, 0], ["V", "2d", 0, 0.5, 0.5], ["I", "4i", 0.1324, 0, 0.6576], ["Cl", "4i", 0.408, 0, 0.8365]], "relaxed_in": "r²SCAN+U+rVV10 (U = 1 eV on V)", "before_relaxation": {"source": "a calculated one from the Alexandria database", "space_group": "C2/m", "cell": {"a": 14.219, "b": 3.878, "c": 6.646, "beta": 90.05}, "sites": [["V", "2a", 0, 0, 0], ["V", "2d", 0, 0.5, 0.5], ["I", "4i", 0.122, 0, 0.6633], ["Cl", "4i", 0.4166, 0, 0.8305]]}}, "values": {"formation_energy_eV_per_atom": -1.166, "energy_above_hull_meV_per_atom": 33, "band_gap_eV": 2.78, "gap_is_direct": false, "least_direct_gap_eV": 2.79, "density_g_per_cm3": 4.17, "volume_Å3_per_atom": 28.31, "magnetic_order": "antiferromagnetic", "kind_of_order_is_decided_in_this_method": true, "net_moment_μB_per_formula_unit": 0.0, "formation_energy_with_spin_orbit_eV_per_atom": -1.156, "band_gap_with_spin_orbit_eV": 2.77, "dimensions_of_bonding": 2, "is_polar": false, "nearest_neighbours_Å": {"V–Cl": 2.51, "V–I": 2.83}, "neighbours": {"V1": "4 Cl at 2.54 Å and 2 I at 2.84 Å [VCl₄I₂ octahedron, angles 81 to 99°]", "V2": "2 Cl at 2.51 Å (180° apart) and 4 I at 2.83 Å [VCl₂I₄ octahedron, angles 85 to 95°]", "I": "3 V (2 at 2.83 and 1 at 2.84 Å)", "Cl": "3 V (1 at 2.51 and 2 at 2.54 Å)"}, "shortest_distances_of_other_pairs_Å": {"V–V": 3.8}, "lowest_mixture_of_other_formulas": [{"formula": "VCl2", "space_group": "P-3m1", "share_of_atoms": 0.5, "formation_energy_eV_per_atom": -1.623, "structure_is_from": "the Materials Project"}, {"formula": "VI2", "space_group": "P-3m1", "share_of_atoms": 0.5, "formation_energy_eV_per_atom": -0.774, "structure_is_from": "the Materials Project"}], "energy_above_that_mixture_meV_per_atom": 33}, "notes_on_the_results": {"notes": ["Through its 2 I and 4 Cl, V1 shares edges with 6 V. Through its 4 I and 2 Cl, V2 shares edges with 6 V.", "The strongest bonds, judged by their lengths, form layers, and the shortest contact between those is I–Cl at 3.92 Å.", "In its magnetic order, a distortion shifts atoms by up to 0.04 Å, which is averaged out in the structure that is given.", "Occupations of the d shells' natural orbitals, out of 1 for each spin, with U = 1 eV on V: V1, majority 0.99 × 3, 0.19, 0.15 and minority 0.14, 0.12, 0.03 × 3; V2, majority 0.99 × 2, 0.98, 0.21, 0.17 and minority 0.15, 0.13, 0.04, 0.03 × 2."]}, "run_times": {"relaxation_and_ground_state": ["The learned potential PET-OMat, first guess at the structure, which DFT may not use (6 atoms): 8 s on 4 vCPUs (AMD EPYC).", "r²SCAN+U+rVV10 single point, 11 runs: from 7 s (6 atoms, 36 k-points, light settings) to 24 s (12 atoms, 18 k-points, spin-polarised, light settings) on 4 vCPUs (Intel Xeon), summing to 2.5 min.", "r²SCAN+U+rVV10 single point, 7 runs (spin-polarised, light settings): from 6 s (12 atoms, 24 k-points) to 14 s (24 atoms, 12 k-points) on 16 vCPUs (Intel Xeon), summing to 71 s.", "r²SCAN+U+rVV10 relaxation, 10 runs (spin-polarised): from 6 s (6 atoms, 60 k-points, 3 steps) to 1.8 min (24 atoms, 72 k-points, 2 steps) on 16 vCPUs (Intel Xeon), summing to 4.9 min.", "r²SCAN+U+rVV10 single point with band energies, 4 runs (24 atoms, spin-polarised): from 36 s (12 k-points, bands at 13 k-points) to 2.2 min (72 k-points, bands at 47 k-points) on 16 vCPUs (Intel Xeon), summing to 6.7 min.", "r²SCAN+U+rVV10+SOC single point with band energies (24 atoms, 12 k-points, bands at 13 k-points): 63 s on 16 vCPUs (Intel Xeon).", "Together these used 3.9 vCPU-hours."]}}